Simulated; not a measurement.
{"formula": "Sr8Ru3N8", "space_group": "C2/m", "property": "Mössbauer parameters", "of": {"nucleus": "99Ru"}, "method": {"name": "r²SCAN", "program": "dft", "known_error": "In our tests its isomer shifts missed 11 measured ones by 0.06 mm/s on average, of a range of 1.9."}, "notes": ["The parameters are for atoms at rest. Velocities are for the γ ray of 89.4 keV. The coupling is eQVzz, for the excited level's tabulated quadrupole moment Q of +231 mb (Stone, IAEA, INDC(NDS)-0833, 2021). A site's number counts its element's sites in the structure's order.", "The hyperfine field rests on the calculated magnetic order, leaves out its orbital and dipolar parts, which can be as large, and isn't given as a value. In our tests on two oxides, with parallel spins, it was 0.9 and 2.9 times the measured one.", "The isomer shift is against Ru metal, from the density at the nucleus by a straight line that is fitted to the measured shifts of 11 sites. Four of those are complex ions, which we calculated in salts of our own choice. We haven't compared this nucleus's calculated couplings with measured ones.", "The gradients are those of the magnetic state, whose order, uneven filling of the orbitals or slight distortion can give a site a gradient or an asymmetry that the structure's symmetry forbids.", "The gradient at Ru depends on how its open d shell is filled, which spin–orbit coupling, left out here, can change. In our tests on four salts of Fe with nearly degenerate d orbitals, the splittings were mostly 1.6 to 3 times too large.", "The remaining notes are on the crystal's structure and ground state.", "r²SCAN can give a metal moments that are too large, or that the real one lacks, and can choose the wrong order."], "caution": "The crystal's structure or ground state is in some doubt; see the notes after the results.", "values": {"sites": {"Ru1": {"isomer_shift_mm_per_s": 0.37, "quadrupole_coupling_mm_per_s": -1.41, "Vzz_1e21_V_per_m2": -18.2, "asymmetry": 0.18, "Vzz_axis": "towards a neighbouring N", "contact_hyperfine_field_T": null}, "Ru2": {"isomer_shift_mm_per_s": 0.33, "quadrupole_coupling_mm_per_s": 0.44, "Vzz_1e21_V_per_m2": 5.69, "asymmetry": 0.2, "Vzz_axis": "at 21° to its shortest bond (to N)", "contact_hyperfine_field_T": null}}, "mean_isomer_shift_mm_per_s": 0.34}, "structure": {"cell": {"a": 18.983, "b": 5.312, "c": 7.593, "beta": 105.96}, "sites": [["Sr", "4i", 0.1007, 0, 0.4587], ["Sr", "4i", 0.1669, 0, 0.9699], ["Sr", "4i", 0.3012, 0, 0.6981], ["Sr", "4i", 0.475, 0, 0.2446], ["Ru", "2a", 0, 0, 0], ["Ru", "4i", 0.3135, 0, 0.293], ["N", "4i", 0.0256, 0, 0.7869], ["N", "4i", 0.2216, 0, 0.3337], ["N", "4i", 0.3257, 0, 0.0615], ["N", "4i", 0.4, 0, 0.4977]], "relaxed_in": "r²SCAN", "starting_structure": "a calculated one from the Alexandria database"}, "ground_state": {"method": "r²SCAN", "program": "dft", "energy_above_hull_meV_per_atom": 10, "magnetic_order": "antiferromagnetic", "kind_of_order_is_decided_in_this_method": false}, "notes_on_the_results": {"notes": ["At Ru1 the calculation gives a contact hyperfine field of zero.", "At Ru2 the calculation gives a contact hyperfine field of size 13.2 T.", "By Löwdin's projections, Ru1's d orbitals hold 6.94 electrons, and dxy + dx²−y² − (dxz + dyz)/2 − dz² is +1.42, with z along the axis of Vzz; Ru2's d orbitals hold 6.78 electrons, and dxy + dx²−y² − (dxz + dyz)/2 − dz² is +0.65, with z along the axis of Vzz. These counts move charge from anions to cations, so they compare only between sites with like neighbours, and to about 0.03 electron. A positive imbalance makes Vzz more positive, but uneven p orbitals, which aren't counted, often outweigh it.", "The remaining notes are on the crystal's structure and ground state.", "The magnetic order is undecided, since the lowest states are too close to rank with confidence.", "The ground state leaves out spin–orbit coupling, which is strong on Ru, and can change or remove the moments, and with them the order and any gap."]}, "run_times": {"this_property": ["r²SCAN single point with electric field gradients, 2 runs (38 atoms, spin-polarised): 97 s (80 k-points) and 4.3 min (160 k-points) on 16 vCPUs (AMD EPYC).", "r²SCAN single point (38 atoms, 120 k-points, spin-polarised): 2.6 min on 16 vCPUs (AMD EPYC).", "Together these used 2.3 vCPU-hours."]}}